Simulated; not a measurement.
{"formula": "TlBiTe2", "space_group": "R-3m", "property": "surface energy and band edges", "of": {"face": "(0 0 0 1)", "termination": "half a plane of Tl, with Te at 2.15 Å beneath it as cut"}, "method": {"name": "r²SCAN+rVV10 on a slab, with HSE06 for the band edges that are marked so", "program": "dft", "known_error": "In our tests on ten faces, ionisation energies were on average 0.4 eV off in HSE06 and 0.8 in r²SCAN, and up to 1.1 and 1.7 too low (MgO), and seven faces' affinities 0.3 and 0.4 eV off on average, and up to 0.9 and 1.2; the surface energy is untested."}, "notes": ["The cut leaves half of one plane on each side, and a face that ends in a whole plane can have very different values.", "The cut breaks 16.9 Tl–Te (3.38 Å) bonds per nm², for the two new faces together.", "The slab is bare and stoichiometric. A learned potential (PET-OMat) chose its cut and starting positions, from which r²SCAN+rVV10 relaxed it, with its middle held. A reconstruction may have been missed.", "The remaining notes are on the crystal's structure and ground state.", "Without spin–orbit coupling, the gap in r²SCAN+rVV10 of a compound of Pb, Bi or Po can be far wider than the real one, as it is in PbTe and Bi₂Te₃.", "With spin–orbit coupling a gap in r²SCAN+rVV10 is usually too narrow, so it needn't be nearer the real one than the gap without."], "caution": "Some of these results are doubtful; see the notes after them.", "structure": {"cell": {"a": 4.522, "c": 23.504}, "sites": [["Tl", "3a", 0, 0, 0], ["Bi", "3b", 0, 0, 0.5], ["Te", "6c", 0, 0, 0.242]], "relaxed_in": "r²SCAN+rVV10", "starting_structure": "a calculated one from the Materials Project", "slab": {"atoms": 24, "thickness_A": 23.5, "surface_cell": {"a": 4.52, "b": 7.83, "gamma": 90.0}}}, "values": {"surface_energy_J_per_m2": 0.33, "ionisation_energy_eV": 3.99, "electron_affinity_eV": 3.44, "ionisation_energy_hse06_eV": 4.01, "electron_affinity_hse06_eV": 3.35, "gap_at_face_eV": 0.55, "tensile_surface_stress_averaged_over_directions_N_per_m": 0.4, "outer_atoms_move_out_from_slab_middle_A": {"Tl": -0.3}}, "ground_state": {"method": "r²SCAN+rVV10", "program": "dft", "energy_above_hull_meV_per_atom": 0, "magnetic_order": "none"}, "notes_on_the_results": {"notes": ["The values leave out spin–orbit coupling, which takes the crystal's gap from 0.55 to 0.00 eV, and can move both band edges. If it inverts the bands, the real face may have states that cross the gap."]}, "run_times": {"this_property": ["The learned potential PET-OMat, first guess at the structure, which DFT may not use (4 atoms): 11 s on 4 vCPUs (AMD EPYC).", "The learned potential PET-OMat, screening and relaxations of candidate slabs, 3 runs (at most 128 atoms): from 33 s (1 face) to 2.0 min (13 faces) on 16 vCPUs, summing to 3.2 min.", "r²SCAN+rVV10 relaxation in a fixed cell, 7 runs (cell with vacuum): from 21 s (24 atoms, 15 k-points, 4 steps) to 59 s (48 atoms, 9 k-points, 5 steps) on 16 vCPUs (AMD EPYC), summing to 4.2 min.", "r²SCAN+rVV10 relaxation in a fixed cell (16 atoms, 15 k-points, cell with vacuum, 6 steps): 47 s on 4 vCPUs (Intel Xeon 6975P-C).", "r²SCAN+rVV10 single point, 9 runs (cell with vacuum): from 13 s (20 atoms, 21 k-points) to 62 s (48 atoms, 16 k-points) on 16 vCPUs (AMD EPYC), summing to 4.6 min.", "r²SCAN+rVV10 single point, 6 runs: from 15 s (4 atoms, 231 k-points) to 2.7 min (16 atoms, 28 k-points, cell with vacuum) on 4 vCPUs, summing to 4.5 min.", "r²SCAN+rVV10 single point with band energies, 4 runs (cell with vacuum): from 27 s (28 atoms, 21 k-points, bands at 18 k-points) to 97 s (48 atoms, 16 k-points, bands at 17 k-points) on 16 vCPUs (AMD EPYC), summing to 4.1 min.", "r²SCAN+rVV10 single point with band energies, 2 runs (4 atoms, bands at 1 k-point): 6 s (108 k-points) and 7 s (196 k-points) on 4 vCPUs (AMD EPYC).", "HSE06 single point with band energies (4 atoms, 108 k-points, bands at 2 k-points): 9 s on 16 vCPUs (AMD EPYC).", "HSE06 single point, 4 runs (cell with vacuum): from 48 s (16 atoms, 12 k-points) to 79 s (32 atoms, 4 k-points) on 16 vCPUs (AMD EPYC), summing to 4.1 min.", "Together these used 5.8 vCPU-hours.", "These runs were for 4 cuts of its faces together."]}}